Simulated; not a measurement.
{"material": "amorphous Nb₄₈Hf₃₀Ta₁₄Ti₈ oxide", "family": "optical oxide films and glasses", "design": {"base": "Nb", "second": "Ti", "second_percent": 8, "third": "Ta", "third_percent": 14, "fourth": "Hf", "fourth_percent": 30}, "nominal_atomic_percent": {"Hf": 9.06, "Nb": 14.5, "O": 69.79, "Ta": 4.23, "Ti": 2.42}, "method": "One cell of this glass, which learned potentials quenched from the melt and DFT then relaxed. One cell's values scatter about the glass's. Springs kept the hot anions from pairing. So fast a quench leaves more disorder than a real glass has, and the composition may really crystallise or unmix. VASP then calculated the cells in r²SCAN+rVV10 at one k-point, without spin. A cell counts as relaxed if no force is over 0.15 eV/Å. A learned potential proposes how the ions follow a strain or a field, and directions in which it slides are pinned. That can leave one cell's modulus a fifth too high. The moduli are Voigt's averages, an upper bound. Neighbours are counted within 1.32 times the cation's usual distance to its three nearest anions, and their means are over the cations. The mean bond length averages each kind of bond's median. The formation energy is from the elements' crystals and molecules, whose runs had their own cutoff and k-meshes, with no correction. The electrons' responses are plain r²SCAN's. The spectrum is of independent electrons on a finer mesh, with the empty bands raised by HSE06's shift. Tauc's line is fitted where α is 30,000 to 200,000 per cm, and no gap is given where it ends well below the cells' lowest transitions. The index is at 633 nm, from ε∞ in a finite field, with that spectrum's dispersion.", "check_against_measurements": {"summary": "Against measurements on dense films and bulk glasses of oxides and oxynitrides, this method's mean error, and its root-mean-square error in a change, were: density 1% low and 5% (45 cases); Young's modulus 18% low and 21% (29 cases); index 1% high and 3% (34 cases); dielectric constant κ 3% low and 37% (76 cases); Tauc gap 13% low and 23% (31 cases, and 1 with no value). Over amorphous materials of all sorts, they were 1% high and 2% for 50 bond lengths, and 1% high and 13% for 53 coordination numbers. No formation energy or thermal conductivity was compared.", "properties": {"density": {"bar": "met", "least_change_taken_as_resolved": "12%"}, "Young's modulus": {"bar": "missed, with an error in a change of 21% (23% among films), against a bar of 11% and 64% for predicting no change", "least_change_taken_as_resolved": "26%"}, "refractive index": {"bar": "missed, with an error in a change of 4.1% among films, against a bar of 3.5% and 19% for predicting no change", "least_change_taken_as_resolved": "7%"}, "dielectric constant κ": {"bar": "missed, with an error in a change of 37% (45% among films), against a bar of 15% and 90% for predicting no change", "least_change_taken_as_resolved": "57%"}, "Tauc gap": {"bar": "missed, with an error in a change of 23%, against a bar of 9% and 39% for predicting no change", "least_change_taken_as_resolved": "26%"}, "mean bond length": {"bar": "missed, with an error in a change of 2.7% among films, against a bar of 2% and 22% for predicting no change", "least_change_taken_as_resolved": "4%"}, "mean coordination number": {"bar": "missed, with an error in a change of 13% (15% among films), against a bar of 10% and 69% for predicting no change", "least_change_taken_as_resolved": "17%"}}}, "atoms_in_the_cell": {"Hf": 9, "Nb": 14, "O": 67, "Ta": 4, "Ti": 2}, "density_g_per_cm3": 6.03, "youngs_modulus_gpa": 75.887, "mean_coordination": 5.655, "mean_bond_length_angstrom": 1.999, "formation_energy_ev_per_atom": -3.122, "static_dielectric_constant": 18.002, "refractive_index": 2.127, "tauc_gap_ev": 4.34, "bulk_modulus_gpa": 59.871, "shear_modulus_gpa": 29.442, "electronic_dielectric_constant": 4.321, "hse06_gap_between_levels_at_gamma_ev": 4.131, "failures": [], "structure_from_the_learned_potential": {"cubic_cell_side_angstrom": 10.999, "positions_angstrom": {"Hf": [[10.711, 5.503, 5.496], [8.496, 10.33, 6.67], [1.824, 4.393, 0.563], [1.816, 5.194, 8.029], [1.861, 1.118, 1.494], [10.113, 7.583, 8.654], [5.495, 3.452, 5.221], [8.723, 2.379, 6.371], [0.097, 0.796, 4.007]], "Nb": [[5.244, 1.822, 7.891], [4.48, 5.997, 0.482], [7.017, 3.914, 10.412], [8.452, 4.113, 3.483], [2.579, 6.87, 2.826], [10.092, 10.041, 0.579], [1.05, 9.637, 6.816], [5.158, 1.417, 10.981], [5.868, 9.469, 9.058], [5.62, 10.764, 4.2], [7.358, 6.954, 3.788], [10.063, 2.516, 0.667], [1.374, 2.323, 6.958], [10.607, 8.621, 3.604]], "O": [[8.604, 3.067, 2.007], [3.739, 4.522, 10.62], [5.447, 0.046, 7.647], [6.095, 8.264, 10.488], [6.089, 10.785, 10.622], [10.747, 4.401, 1.13], [5.052, 8.149, 7.734], [10.178, 10.342, 2.867], [8.568, 5.841, 5.168], [0.504, 9.923, 5.04], [8.746, 8.262, 3.973], [3.482, 6.868, 4.563], [2.128, 3.227, 8.367], [8.18, 9.661, 1.084], [6.172, 7.596, 5.132], [8.995, 5.896, 2.482], [9.54, 0.759, 5.374], [3.214, 6.507, 7.409], [10.162, 9.255, 7.268], [10.807, 1.771, 2.276], [8.349, 0.928, 7.656], [6.049, 2.83, 0.816], [1.425, 2.132, 4.979], [10.016, 3.733, 4.528], [6.446, 2.378, 9.426], [5.211, 1.516, 4.366], [3.802, 0.975, 1.121], [6.269, 5.453, 0.413], [7.519, 2.927, 4.652], [8.807, 3.559, 10.484], [5.972, 5.199, 6.203], [10.016, 9.128, 10.023], [10.303, 8.127, 1.679], [2.075, 3.071, 2.315], [9.488, 0.824, 0.066], [9.656, 6.529, 10.36], [0.901, 2.491, 0.028], [7.476, 9.432, 8.19], [6.652, 7.712, 2.249], [1.244, 5.389, 3.86], [1.312, 4.289, 6.195], [4.396, 9.51, 4.932], [10.64, 2.36, 7.301], [1.237, 5.314, 9.874], [2.768, 8.857, 6.647], [4.08, 1.72, 9.482], [3.947, 7.551, 1.752], [3.837, 9.693, 9.317], [1.208, 8.398, 8.555], [3.773, 4.029, 4.39], [0.077, 6.162, 7.475], [0.869, 10.579, 0.591], [6.716, 5.105, 3.511], [1.477, 8.317, 3.045], [6.897, 4.976, 8.839], [7.138, 10.424, 5.175], [3.573, 7.065, 10.132], [4.108, 2.59, 6.633], [10.953, 7.406, 5.053], [8.421, 7.074, 7.707], [8.995, 4.276, 7.089], [1.519, 0.327, 7.303], [1.844, 0.284, 3.197], [1.221, 6.359, 1.29], [5.818, 10.383, 2.403], [3.343, 5.215, 1.882], [6.646, 2.69, 6.867]], "Ta": [[4.394, 7.841, 5.841], [10.281, 6.267, 1.072], [7.598, 5.498, 7.129], [3.127, 8.114, 8.676]], "Ti": [[2.088, 3.74, 4.051], [6.545, 9.206, 1.112]]}}, "structure_relaxed_by_dft": {"cubic_cell_side_angstrom": 10.974, "positions_angstrom": {"Hf": [[10.348, 5.504, 5.811], [8.431, 10.47, 6.636], [1.899, 4.391, 0.549], [1.798, 5.205, 7.988], [1.847, 1.039, 1.434], [9.966, 7.67, 8.728], [5.613, 3.142, 4.846], [8.768, 2.668, 6.231], [0.033, 0.802, 3.971]], "Nb": [[5.711, 1.784, 7.822], [4.568, 6.018, 0.366], [7.181, 3.775, 10.596], [8.33, 3.962, 3.288], [2.685, 6.807, 2.806], [9.905, 10.064, 0.704], [0.995, 9.635, 6.863], [5.138, 1.352, 10.845], [5.893, 9.434, 9.08], [5.578, 10.437, 4.258], [7.5, 6.992, 3.814], [10.109, 2.556, 0.53], [1.218, 2.343, 6.915], [10.722, 8.587, 3.628]], "O": [[8.329, 3.242, 1.578], [3.778, 4.556, 10.502], [5.457, 0.007, 7.705], [6.023, 8.106, 10.468], [6.1, 10.692, 10.626], [10.81, 4.351, 1.225], [4.973, 8.27, 7.81], [10.103, 10.315, 2.875], [8.276, 5.954, 5.346], [0.454, 9.865, 5.035], [8.738, 8.318, 4.001], [3.444, 6.858, 4.573], [2.31, 3.22, 8.078], [8.035, 9.69, 1.243], [6.067, 7.682, 4.749], [9.044, 5.773, 2.657], [9.65, 0.829, 5.58], [3.197, 6.528, 7.463], [10.043, 9.269, 7.249], [10.639, 1.887, 2.322], [7.703, 1.249, 7.258], [5.922, 2.731, 0.83], [1.321, 2.224, 4.959], [9.798, 3.798, 4.637], [6.759, 2.261, 9.504], [5.224, 1.279, 4.169], [3.722, 0.803, 0.895], [6.329, 5.318, 0.463], [7.649, 2.499, 4.37], [9.045, 3.588, 10.253], [5.674, 6.052, 6.535], [9.789, 9.136, 10.121], [10.243, 8.073, 1.748], [2.22, 2.974, 2.18], [9.391, 0.864, 0.1], [9.726, 6.499, 10.424], [0.965, 2.42, 10.949], [7.547, 9.578, 8.254], [6.865, 7.398, 2.066], [1.527, 5.289, 3.584], [1.039, 4.372, 6.238], [4.445, 9.429, 5.291], [10.494, 2.411, 7.486], [1.198, 5.099, 9.811], [2.629, 8.768, 6.679], [4.342, 1.871, 9.244], [4.097, 7.482, 1.733], [3.833, 9.761, 9.425], [1.132, 8.602, 8.685], [3.866, 3.926, 4.35], [0.097, 6.383, 7.565], [0.75, 10.523, 0.646], [6.662, 4.761, 3.629], [1.541, 8.284, 3.012], [6.846, 4.816, 8.979], [7.214, 10.257, 5.125], [3.462, 7.094, 10.111], [4.621, 2.421, 6.484], [10.852, 7.199, 4.889], [8.281, 6.991, 7.915], [9.103, 4.488, 7.159], [1.465, 0.383, 7.252], [1.784, 0.321, 3.211], [1.28, 6.381, 1.194], [5.55, 9.896, 2.495], [3.445, 5.206, 1.781], [6.84, 3.561, 6.537]], "Ta": [[4.477, 7.522, 5.986], [10.333, 6.232, 1.151], [7.351, 5.473, 7.274], [3.053, 8.246, 8.72]], "Ti": [[2.184, 3.658, 3.887], [6.474, 8.938, 1.179]]}}, "run_times": ["melt and quench on the learned potential PET-MAD-S 1.6 (with VASP's single points, to correct its pressure), 6 runs (96 to 103 atoms): 5,033 to 9,786 s each on 4 vCPUs (AMD EPYC).", "r²SCAN+rVV10 relaxation in VASP, 6 runs (96 to 103 atoms): 759 to 3,354 s each on 16 vCPUs (AMD EPYC, Intel Xeon).", "r²SCAN response to a field in VASP, 4 runs (96 to 103 atoms): 2,260 to 4,670 s each on 16 vCPUs (AMD EPYC, Intel Xeon).", "r²SCAN+rVV10 force constants in VASP, 4 runs (96 to 103 atoms): 520 to 2,391 s each on 16 vCPUs (AMD EPYC, Intel Xeon).", "r²SCAN+rVV10 elastic constants in VASP, 5 runs (96 to 103 atoms): 941 to 2,100 s each on 16 vCPUs (AMD EPYC, Intel Xeon).", "HSE06 levels in VASP, 4 runs (96 to 103 atoms): 150 to 534 s each on 16 vCPUs (AMD EPYC, Intel Xeon).", "r²SCAN optical spectrum in VASP, 4 runs (96 to 103 atoms): 590 to 1,014 s each on 16 vCPUs (AMD EPYC).", "r²SCAN response to a field in VASP (again, by damped steps, as the Born charges had missed their sum rule) (103 atoms): 6,257 s on 16 vCPUs (AMD EPYC).", "r²SCAN+rVV10 elastic constants in VASP, with no result: 2,054 s on 16 vCPUs (AMD EPYC)."]}